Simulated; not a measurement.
{"formula": "GdF3", "space_group": "Pnma", "property": "refractive index and optical absorption", "method": {"name": "r²SCAN by independent particles, moved to HSE06's gap, without excitons, local fields, phonons or spin–orbit coupling", "program": "dft", "known_error": "We have no test on magnets, and in our tests on 54 other crystals with direct gaps over 1.2 eV, it missed the refractive index measured below the gap by 3% on average."}, "notes": ["In a magnet one shift for all transitions is crude, and those within an ion's own shell, which colour many such crystals, are missing. r²SCAN misplaces the f levels of Gd, so the transitions from or to them are unreliable.", "The onsets rest on HSE06's gap, which is too narrow in such halides, and leave out excitons, which lower a real edge and so take back part of that error. In our tests on five, that gap lay from 1.5 eV under the measured edge of absorption to 0.3 above it.", "Coordinates of k are in the reciprocal axes of the conventional cell.", "The remaining notes are on the crystal's structure and ground state.", "The gap of a halide in r²SCAN is typically 25 to 35% too narrow, by our tests.", "r²SCAN can choose the wrong magnetic order, or give one to a crystal that really has none."], "caution": "The crystal's structure or ground state is in some doubt; see the notes after the results.", "structure": {"cell": {"a": 6.561, "b": 6.982, "c": 4.387}, "sites": [["Gd", "4c", 0.1314, 0.25, 0.0647], ["F", "4c", 0.4798, 0.25, 0.9199], ["F", "8d", 0.1653, 0.564, 0.8878]], "relaxed_in": "r²SCAN", "starting_structure": "a calculated one from the Open Quantum Materials Database"}, "values": {"refractive_index_at_long_wavelengths": 1.57, "electronic_permittivity": 2.46, "refractive_index_at_589_nm": 1.58, "refractive_index_at_589_nm_by_polarisation": {"along a": 1.59, "along b": 1.58, "along c": 1.56}, "birefringence_at_long_wavelengths": 0.029, "birefringence_at_589_nm": 0.03, "abbe_number": 120, "onset_of_direct_absorption_at_1_per_μm_eV": 9.76, "onset_above_band_gap_eV": 0.07, "onset_of_direct_absorption_at_10_per_μm_eV": 9.88, "direct_absorption_at_589_nm_per_μm": 0, "efficiency_of_an_ideal_solar_cell_0.5_μm_thick_by_direct_absorption_percent": 0.0}, "measured": ["Measured: refractive index 1.581 (at 589 nm, middle principal value).", "Measured: refractive index 1.565 (at 589 nm, least principal value).", "Measured: refractive index 1.567 (at 589 nm, least principal value).", "Measured: refractive index 1.598 (at 589 nm, greatest principal value)."], "ground_state": {"method": "r²SCAN", "program": "dft", "energy_above_hull_meV_per_atom": 0, "magnetic_order": "ferromagnetic", "kind_of_order_is_decided_in_this_method": false}, "notes_on_the_results": {"notes": ["Every transition is moved up by 3.26 eV, which makes the least direct gap 9.71 eV, as in HSE06. The band gap in HSE06 is 9.69 eV, and without a phonon or the flip of a spin nothing is absorbed between the two.", "The transition across r²SCAN's least direct gap, at the zone-boundary point k = (0, 0, 0.5), is forbidden or nearly so: its Kane energy 2|p|²/m is under 0.01 eV. The first transition at that point whose mean Kane energy is 1 eV or more lies 2.02 eV higher.", "The polarisations' onsets lie close together: their spread, from where one reaches 1 per μm to where all do, is 0.02 eV.", "Up to 17 eV, the mean ε₂, smoothed, has peaks of 0.52 at 10.8 eV, 2.8 at 12.6 eV and 5.0 at 14.5 eV.", "The remaining notes are on the crystal's structure and ground state.", "The magnetic order is undecided, since the lowest states are too close to rank with confidence.", "The gap depends on the order: in r²SCAN and on the same k-points, another state, with opposed spins and no net moment, has a gap that is 0.13 eV wider."]}, "run_times": {"this_property": ["HSE06 single point with band energies (16 atoms, 45 k-points, bands at 10 k-points, spin-polarised): 44 s on 16 vCPUs (AMD EPYC).", "r²SCAN single point with independent-particle optics, 2 runs (16 atoms, 180 k-points, spin-polarised): 40 s (1 k-point for the optics, 80 empty bands) and 6.0 min (97 empty bands) on 16 vCPUs (AMD EPYC).", "Together these used 2.0 vCPU-hours."]}}